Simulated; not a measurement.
{"formula": "BiMnO(PO4)", "space_group": "P2_1/c", "property": "lattice thermal conductivity", "of": {"temperature_K": 600}, "method": {"name": "the phonons' Boltzmann equation with three-phonon, four-phonon and isotope scattering but none by spins, and wave-like tunnelling between branches, on forces from r²SCAN+U", "program": "The DFT code, phono3py 4.13 and FourPhonon 1.3, with our own scripts for the force constants", "known_error": "In our tests near 300 K, some in PBEsol, crystals that were too anharmonic for this method or had imaginary modes came out at 0.3 to 4 times the measured value."}, "notes": ["The forces are those of the antiferromagnetic state that was calculated, at 0 K. Heat that the spins carry is left out, and so is their scattering of phonons. That scattering would lower the lattice's part, above all where the spins are disordered. In our test at 300 K, MnF₂, MnO and MnTe, and NiO and Fe₂O₃ with a U, came out at 0.7 to 1.4 times their measured conductivities, but Cr₂O₃ at 3.4 times.", "Wavevectors q are in the reciprocal axes of the conventional cell.", "The vibrations are calculated without spin–orbit coupling, which can shift them with such heavy atoms.", "The remaining notes are on the crystal's structure and ground state.", "In our tests on oxides of divalent Mn or Ni, the gap in r²SCAN with a U was mostly too narrow, by up to 1.8 eV.", "With spin–orbit coupling a gap in r²SCAN+U is usually too narrow, so it needn't be nearer the real one than the gap without.", "r²SCAN+U can choose the wrong magnetic order, or give one to a crystal that really has none."], "caution": "Some of these results are doubtful; see the notes after them.", "values": {"conductivity_W_per_m_K": null}, "structure": {"cell": {"a": 5.37, "b": 11.371, "c": 7.634, "beta": 112.29}, "sites": [["Bi", "4e", 0.0643, 0.0969, 0.1861], ["Mn", "4e", 0.4432, 0.0896, 0.8119], ["P", "4e", 0.1867, 0.6501, 0.9795], ["O", "4e", 0.1198, 0.172, 0.5991], ["O", "4e", 0.2347, 0.0232, 0.9852], ["O", "4e", 0.27, 0.5783, 0.838], ["O", "4e", 0.2709, 0.5823, 0.1677], ["O", "4e", 0.3179, 0.727, 0.5078]], "relaxed_in": "r²SCAN+U (U = 1.7 eV on Mn)", "starting_structure": "a measured one from the Crystallography Open Database"}, "ground_state": {"method": "r²SCAN+U", "program": "dft", "energy_above_hull_meV_per_atom": 0, "magnetic_order": "antiferromagnetic"}, "notes_on_the_results": {"notes": ["The conductivity isn't settled, since at 600 K the calculated widths of its phonons are on average 8.3% of their frequencies, and we trust this perturbation theory only up to 8%. The fitted force constants give no imaginary phonon.", "The solution itself came to 1.14 W/(m K), as a mean over directions. That and the figures below may be far off, and count as no values. In our tests, crystals that were too anharmonic mostly came out at 0.4 to 0.9 times their measured conductivities, but CuI at 4 times. The force constants were fitted to the forces in 36 randomly displaced supercells, with Born charges found by perturbation theory with PBEsol+U, on the crystal as relaxed in that, with a U of 3.9 eV on Mn.", "By direction, the solution came to 1.11 W/(m K) along a, 1.08 along b and 1.22 along c.", "The heat capacity is 2.76 MJ/(m³ K). In displacements as large as classical thermal motion's, the cubic forces are 19% of the harmonic ones. The strongest bonds set that figure, which says little of a loosely held atom. Over all the modes, most of which carry little heat, the phonons' widths are on average 8.3% of their frequencies. Four-phonon collisions make 21% of the scattering of those that carry the heat.", "Half of the heat is carried by phonons below 43 cm⁻¹, and nine tenths below 341, in a spectrum that reaches 1100 and whose widest gap runs from 600 to 941. Half is carried by free paths of over 8.1 nm, in modes that hold 0.46% of the heat capacity. Half is carried by phonons that are faster than 2.3 km/s, and half by those that live longer than 4.0 ps. These medians follow whichever modes still carry the heat, so more scattering can raise them.", "By frequency, in steps of 100 cm⁻¹ from zero, the shares of the heat are 79, 8, 3, 2, 3 and 4%, with 2% above 600. By branch, counted from the lowest at each wavevector, the first 6 carry 29, 23, 17, 3, 5 and 0%, and the other 90 together 23%.", "These are the 8 modes with the largest shares of the heat on this mesh of 135 wavevectors, each with its number of equivalent wavevectors, its frequency, speed and lifetime, and their joint share: branch 3 at q = (1/9, 0, 0), ×2, 34 cm⁻¹, 4.3 km/s, 11 ps, 7.2%; branch 3 at q = (0, 0, 1/5), ×2, 45 cm⁻¹, 4.3 km/s, 6.5 ps, 5.1%; branch 2 at q = (1/9, 0, −1/5), ×2, 22 cm⁻¹, 2.2 km/s, 17 ps, 3.8%; branch 1 at q = (1/9, 1/3, 0), ×4, 30 cm⁻¹, 2.4 km/s, 7.4 ps, 3.6%; branch 1 at q = (1/9, 0, −1/5), ×2, 22 cm⁻¹, 2.5 km/s, 12 ps, 3.2%; branch 2 at q = (1/9, 1/3, 0), ×4, 34 cm⁻¹, 2.5 km/s, 5.4 ps, 2.8%; branch 1 at q = (0, 1/3, 0), ×2, 21 cm⁻¹, 2.0 km/s, 12 ps, 2.6%; branch 2 at q = (1/9, 0, 0), ×2, 19 cm⁻¹, 2.6 km/s, 10 ps, 2.5%. The modes nearest Γ also stand for the longer waves that the mesh misses, so their shares, and those of the lowest frequencies, depend on the mesh. The four-phonon rates are sampled at random, so the lifetime and share of a mode that is scattered mostly that way can be far off.", "It would be 16% higher without four-phonon scattering, the same with one isotope of each element, and the same by relaxation times, which treat every collision as resisting the flow. Tunnelling between modes gives 48% of it, or 0.55 W/(m K), which is left out of the shares of the heat above. Our own correction for the longest sound waves, which phono3py's mesh samples poorly, gives 10% of the conductivity. In grains of 100 nm, whose walls scatter every phonon, it is 1.06 W/(m K), or 93% as much. Of the heat in those grains, tunnelling aside, half is carried below 44 cm⁻¹ and nine tenths below 422, and the lowest three branches carry 64%. With the bulk crystal's tunnelling, the conductivity within such a grain is 1.02 W/(m K) along a, 1.03 along b and 1.12 along c. Tunnelling isn't calculated again for the mean values without four-phonon scattering, with one isotope of each element and in grains, but is held at 0.55 W/(m K).", "By the fitted force constants, the lowest optical mode at Γ is 44 cm⁻¹, with 65% of its kinetic energy on Bi, 16% on Mn and 14% on O; and the lowest mode of the waves that double the cell, at q = (0, 1/2, 0), is 30 cm⁻¹, with 59% of its kinetic energy on Bi, 19% on O and 15% on Mn. Under 40 cm⁻¹ the fit can be off by tens of cm⁻¹, and can hide a weak instability.", "At 600 K its phonons are strongly damped. Heat then also shifts their frequencies, which is left out, and can change the value by a third or more.", "A separate calculation of its harmonic spectrum, by frozen waves, found no imaginary mode at its own wavevectors.", "The remaining notes are on the crystal's structure and ground state.", "The ground state's band edges weren't searched for again with spin–orbit coupling, so its gap with that may be too wide."]}, "run_times": {"this_property": ["Drawing of randomly displaced supercells: 8 s on 4 vCPUs (Intel Xeon).", "r²SCAN+U single point, 40 runs (spin-polarised): from 36 s (192 atoms, 1 k-point) to 7.5 min (320 atoms, 4 k-points) on 16 vCPUs (AMD EPYC), summing to 90 min.", "PBEsol+U single point, 2 runs (64 atoms, spin-polarised): 18 s (12 k-points) and 35 s (48 k-points) on 16 vCPUs (AMD EPYC).", "PBEsol+U relaxation (64 atoms, 12 k-points, spin-polarised, 7 steps): 35 s on 16 vCPUs (AMD EPYC).", "PBEsol+U single point with band energies, 2 runs (64 atoms, 48 k-points, spin-polarised): 50 s (bands at 15 k-points) and 2.0 min (bands at 59 k-points) on 16 vCPUs (AMD EPYC).", "PBEsol+U DFPT permittivity and Born charges with their ground state (64 atoms, 12 k-points, 48-point k-mesh for the field's response in a reduced basis, spin-polarised): 21 min on 32 vCPUs (AMD EPYC).", "phono3py and FourPhonon, phonon Boltzmann transport with three-phonon scattering and randomly sampled four-phonon processes, after a fit of force constants to given forces (32 atoms, 135 three-phonon q-points): 12 min on 16 vCPUs (AMD EPYC).", "Together these used 40 vCPU-hours."]}}